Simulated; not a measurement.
{"formula": "AgZr2(PO4)3", "space_group": "R-3c", "property": "infrared spectrum", "method": {"name": "r²SCAN, from the harmonic vibrations at Γ and the Born charges", "program": "dft", "known_error": "In our tests of r²SCAN on 200 measured infrared and Raman lines of 41 crystals, half of the frequencies were within 1.6% and nine in ten within 7%, soft ones worst, but no intensity was compared with a measurement."}, "notes": ["By symmetry, the optical modes are 8A1g + 17Eg, seen in Raman spectra alone; 9A2u + 18Eu, seen in infrared spectra alone; and 9A1u + 9A2g, seen in neither.", "Only a few kinds of bond are examined in naming a mode's motion, so it may also stretch others.", "The lines are at their harmonic, transverse frequencies. Stability away from Γ wasn't calculated. Intensities are areas, averaged over directions and for a mole of the formula as it's written. A relative one has the largest as 100, and is null where symmetry forbids the line. Brackets give the direction of the field that is absorbed. Only the main shares of the kinetic energy are given.", "The remaining notes are on the crystal's structure and ground state.", "r²SCAN puts Cu's and Ag's filled d levels too high, so such a compound's gap is typically 0.8 to 1.5 eV too narrow, and can close."], "caution": "Some of these results are doubtful; see the notes after them.", "values": {"infrared_active_lines": 27, "strongest_line_cm-1": 1000, "its_intensity_km_per_mol": 9702, "total_intensity_km_per_mol": 21487, "highest_polar_longitudinal_frequency_cm-1": 1240, "lines": [{"frequency_cm-1": 16, "symmetry": "Eu (⊥ c)", "relative_intensity": 0, "raman_active": false, "kinetic_energy": "Ag 95%"}, {"frequency_cm-1": 23, "symmetry": "Eu (⊥ c)", "relative_intensity": 0, "raman_active": false, "kinetic_energy": "Ag 85%"}, {"frequency_cm-1": 66, "symmetry": "Eg", "relative_intensity": null, "raman_active": true, "kinetic_energy": "O 84%", "motion": "turns PO₄ groups"}, {"frequency_cm-1": 74, "symmetry": "A2g", "relative_intensity": null, "raman_active": false, "kinetic_energy": "O 100%", "motion": "turns PO₄ groups"}, {"frequency_cm-1": 90, "symmetry": "Eu (⊥ c)", "relative_intensity": 0, "raman_active": false, "kinetic_energy": "O 88%", "motion": "turns PO₄ groups"}, {"frequency_cm-1": 90, "symmetry": "A1u", "relative_intensity": null, "raman_active": false, "kinetic_energy": "Ag 83%"}, {"frequency_cm-1": 108, "symmetry": "Eg", "relative_intensity": null, "raman_active": true, "kinetic_energy": "O 53%, Zr 24%, P 22%", "motion": "shifts PO₄ groups"}, {"frequency_cm-1": 114, "symmetry": "A2u (∥ c)", "relative_intensity": 0, "raman_active": false, "kinetic_energy": "Ag 76%"}, {"frequency_cm-1": 124, "symmetry": "A2u (∥ c)", "relative_intensity": 0, "raman_active": false, "kinetic_energy": "O 100%", "motion": "turns PO₄ groups"}, {"frequency_cm-1": 126, "symmetry": "A1g", "relative_intensity": null, "raman_active": true, "kinetic_energy": "Zr 56%, O 33%"}, {"frequency_cm-1": 136, "symmetry": "Eg", "relative_intensity": null, "raman_active": true, "kinetic_energy": "O 77%, Zr 18%", "motion": "turns PO₄ groups"}, {"frequency_cm-1": 139, "symmetry": "A2g", "relative_intensity": null, "raman_active": false, "kinetic_energy": "O 40%, Zr 35%, P 25%", "motion": "shifts PO₄ groups"}, {"frequency_cm-1": 151, "symmetry": "Eg", "relative_intensity": null, "raman_active": true, "kinetic_energy": "O 48%, Zr 29%, P 23%", "motion": "shifts PO₄ groups"}, {"frequency_cm-1": 151, "symmetry": "Eu (⊥ c)", "relative_intensity": 1, "raman_active": false, "kinetic_energy": "Zr 46%, O 35%, P 18%"}, {"frequency_cm-1": 153, "symmetry": "A2u (∥ c)", "relative_intensity": 2, "raman_active": false, "kinetic_energy": "O 65%, P 25%", "motion": "shifts PO₄ groups"}, {"frequency_cm-1": 159, "symmetry": "A1u", "relative_intensity": null, "raman_active": false, "kinetic_energy": "O 76%", "motion": "turns PO₄ groups"}, {"frequency_cm-1": 182, "symmetry": "A1g", "relative_intensity": null, "raman_active": true, "kinetic_energy": "O 88%", "motion": "turns PO₄ groups"}, {"frequency_cm-1": 186, "symmetry": "Eu (⊥ c)", "relative_intensity": 0, "raman_active": false, "kinetic_energy": "O 93%", "motion": "turns PO₄ groups"}, {"frequency_cm-1": 188, "symmetry": "Eg", "relative_intensity": null, "raman_active": true, "kinetic_energy": "O 93%", "motion": "turns PO₄ groups"}, {"frequency_cm-1": 191, "symmetry": "A2g", "relative_intensity": null, "raman_active": false, "kinetic_energy": "O 85%"}, {"frequency_cm-1": 226, "symmetry": "A2u (∥ c)", "relative_intensity": 2, "raman_active": false, "kinetic_energy": "O 78%, Zr 19%", "motion": "turns PO₄ groups"}, {"frequency_cm-1": 228, "symmetry": "Eu (⊥ c)", "relative_intensity": 0, "raman_active": false, "kinetic_energy": "O 90%", "motion": "turns PO₄ groups"}, {"frequency_cm-1": 229, "symmetry": "A2g", "relative_intensity": null, "raman_active": false, "kinetic_energy": "Zr 58%, O 39%"}, {"frequency_cm-1": 240, "symmetry": "Eu (⊥ c)", "relative_intensity": 3, "raman_active": false, "kinetic_energy": "Zr 49%, O 47%"}, {"frequency_cm-1": 256, "symmetry": "Eg", "relative_intensity": null, "raman_active": true, "kinetic_energy": "O 54%, Zr 42%"}, {"frequency_cm-1": 259, "symmetry": "A1u", "relative_intensity": null, "raman_active": false, "kinetic_energy": "O 55%, Zr 37%"}, {"frequency_cm-1": 285, "symmetry": "Eg", "relative_intensity": null, "raman_active": true, "kinetic_energy": "O 58%, Zr 33%"}, {"frequency_cm-1": 285, "symmetry": "Eu (⊥ c)", "relative_intensity": 0, "raman_active": false, "kinetic_energy": "O 85%", "motion": "shifts PO₄ groups"}, {"frequency_cm-1": 288, "symmetry": "A1g", "relative_intensity": null, "raman_active": true, "kinetic_energy": "O 65%, Zr 31%"}, {"frequency_cm-1": 297, "symmetry": "A1u", "relative_intensity": null, "raman_active": false, "kinetic_energy": "O 48%, Zr 41%"}, {"frequency_cm-1": 298, "symmetry": "Eu (⊥ c)", "relative_intensity": 30, "raman_active": false, "kinetic_energy": "O 59%, Zr 37%"}, {"frequency_cm-1": 305, "symmetry": "A2u (∥ c)", "relative_intensity": 18, "raman_active": false, "kinetic_energy": "O 70%, Zr 29%", "motion": "stretches Zr–O"}, {"frequency_cm-1": 317, "symmetry": "Eg", "relative_intensity": null, "raman_active": true, "kinetic_energy": "O 70%, Zr 22%", "motion": "shifts PO₄ groups"}, {"frequency_cm-1": 363, "symmetry": "A2g", "relative_intensity": null, "raman_active": false, "kinetic_energy": "O 81%, P 19%", "motion": "shifts PO₄ groups"}, {"frequency_cm-1": 375, "symmetry": "Eu (⊥ c)", "relative_intensity": 3, "raman_active": false, "kinetic_energy": "O 99%", "motion": "bends PO₄ groups"}, {"frequency_cm-1": 404, "symmetry": "Eg", "relative_intensity": null, "raman_active": true, "kinetic_energy": "O 94%", "motion": "bends PO₄ groups"}, {"frequency_cm-1": 408, "symmetry": "Eu (⊥ c)", "relative_intensity": 0, "raman_active": false, "kinetic_energy": "O 98%", "motion": "bends PO₄ groups"}, {"frequency_cm-1": 416, "symmetry": "A1g", "relative_intensity": null, "raman_active": true, "kinetic_energy": "O 96%", "motion": "bends PO₄ groups"}, {"frequency_cm-1": 420, "symmetry": "A1u", "relative_intensity": null, "raman_active": false, "kinetic_energy": "O 95%", "motion": "bends PO₄ groups"}, {"frequency_cm-1": 425, "symmetry": "Eg", "relative_intensity": null, "raman_active": true, "kinetic_energy": "O 99%", "motion": "bends PO₄ groups"}, {"frequency_cm-1": 428, "symmetry": "A1g", "relative_intensity": null, "raman_active": true, "kinetic_energy": "O 97%", "motion": "bends PO₄ groups"}, {"frequency_cm-1": 435, "symmetry": "A1u", "relative_intensity": null, "raman_active": false, "kinetic_energy": "O 92%", "motion": "bends PO₄ groups"}, {"frequency_cm-1": 546, "symmetry": "Eu (⊥ c)", "relative_intensity": 0, "raman_active": false, "kinetic_energy": "O 58%, P 40%", "motion": "bends PO₄ groups"}, {"frequency_cm-1": 549, "symmetry": "Eg", "relative_intensity": null, "raman_active": true, "kinetic_energy": "O 58%, P 42%", "motion": "bends PO₄ groups"}, {"frequency_cm-1": 552, "symmetry": "A2u (∥ c)", "relative_intensity": 0, "raman_active": false, "kinetic_energy": "O 54%, P 39%", "motion": "bends PO₄ groups"}, {"frequency_cm-1": 557, "symmetry": "A2g", "relative_intensity": null, "raman_active": false, "kinetic_energy": "O 59%, P 40%", "motion": "bends PO₄ groups"}, {"frequency_cm-1": 563, "symmetry": "Eu (⊥ c)", "relative_intensity": 0, "raman_active": false, "kinetic_energy": "O 57%, P 39%", "motion": "bends PO₄ groups"}, {"frequency_cm-1": 569, "symmetry": "A1u", "relative_intensity": null, "raman_active": false, "kinetic_energy": "O 59%, P 41%", "motion": "bends PO₄ groups"}, {"frequency_cm-1": 579, "symmetry": "Eg", "relative_intensity": null, "raman_active": true, "kinetic_energy": "O 64%, P 30%", "motion": "bends PO₄ groups"}, {"frequency_cm-1": 584, "symmetry": "A1g", "relative_intensity": null, "raman_active": true, "kinetic_energy": "O 61%, P 31%", "motion": "bends PO₄ groups"}, {"frequency_cm-1": 626, "symmetry": "A2u (∥ c)", "relative_intensity": 4, "raman_active": false, "kinetic_energy": "O 59%, P 40%", "motion": "bends PO₄ groups"}, {"frequency_cm-1": 628, "symmetry": "Eg", "relative_intensity": null, "raman_active": true, "kinetic_energy": "O 64%, P 33%", "motion": "bends PO₄ groups"}, {"frequency_cm-1": 642, "symmetry": "Eu (⊥ c)", "relative_intensity": 0, "raman_active": false, "kinetic_energy": "O 67%, P 29%", "motion": "bends PO₄ groups"}, {"frequency_cm-1": 658, "symmetry": "A2g", "relative_intensity": null, "raman_active": false, "kinetic_energy": "O 70%, P 25%", "motion": "bends PO₄ groups"}, {"frequency_cm-1": 1000, "symmetry": "Eg", "relative_intensity": null, "raman_active": true, "kinetic_energy": "O 60%, P 40%", "motion": "stretches P–O antisymmetrically"}, {"frequency_cm-1": 1000, "symmetry": "Eu (⊥ c)", "relative_intensity": 100, "raman_active": false, "kinetic_energy": "O 60%, P 40%", "motion": "stretches P–O antisymmetrically"}, {"frequency_cm-1": 1007, "symmetry": "Eu (⊥ c)", "relative_intensity": 2, "raman_active": false, "kinetic_energy": "O 65%, P 35%", "motion": "stretches P–O antisymmetrically"}, {"frequency_cm-1": 1011, "symmetry": "Eg", "relative_intensity": null, "raman_active": true, "kinetic_energy": "O 64%, P 36%", "motion": "stretches P–O antisymmetrically"}, {"frequency_cm-1": 1018, "symmetry": "A2u (∥ c)", "relative_intensity": 33, "raman_active": false, "kinetic_energy": "O 62%, P 38%", "motion": "stretches P–O antisymmetrically"}, {"frequency_cm-1": 1025, "symmetry": "Eu (⊥ c)", "relative_intensity": 8, "raman_active": false, "kinetic_energy": "O 64%, P 36%", "motion": "stretches P–O antisymmetrically"}, {"frequency_cm-1": 1026, "symmetry": "Eg", "relative_intensity": null, "raman_active": true, "kinetic_energy": "O 65%, P 35%", "motion": "stretches P–O antisymmetrically"}, {"frequency_cm-1": 1032, "symmetry": "A1g", "relative_intensity": null, "raman_active": true, "kinetic_energy": "O 60%, P 40%", "motion": "stretches P–O antisymmetrically"}, {"frequency_cm-1": 1040, "symmetry": "A2g", "relative_intensity": null, "raman_active": false, "kinetic_energy": "O 60%, P 40%", "motion": "stretches P–O antisymmetrically"}, {"frequency_cm-1": 1052, "symmetry": "A1u", "relative_intensity": null, "raman_active": false, "kinetic_energy": "O 98%", "motion": "stretches P–O symmetrically"}, {"frequency_cm-1": 1055, "symmetry": "Eu (⊥ c)", "relative_intensity": 4, "raman_active": false, "kinetic_energy": "O 95%", "motion": "stretches P–O"}, {"frequency_cm-1": 1055, "symmetry": "Eg", "relative_intensity": null, "raman_active": true, "kinetic_energy": "O 94%", "motion": "stretches P–O"}, {"frequency_cm-1": 1077, "symmetry": "A1g", "relative_intensity": null, "raman_active": true, "kinetic_energy": "O 100%", "motion": "stretches P–O symmetrically"}, {"frequency_cm-1": 1185, "symmetry": "A2u (∥ c)", "relative_intensity": 11, "raman_active": false, "kinetic_energy": "O 68%, P 32%", "motion": "stretches P–O antisymmetrically"}, {"frequency_cm-1": 1199, "symmetry": "A1u", "relative_intensity": null, "raman_active": false, "kinetic_energy": "O 67%, P 33%", "motion": "stretches P–O antisymmetrically"}, {"frequency_cm-1": 1209, "symmetry": "A2g", "relative_intensity": null, "raman_active": false, "kinetic_energy": "O 66%, P 34%", "motion": "stretches P–O antisymmetrically"}]}, "structure": {"cell": {"a": 8.877, "c": 22.802}, "sites": [["Ag", "6b", 0, 0, 0], ["Zr", "12c", 0, 0, 0.1449], ["P", "18e", 0.2896, 0, 0.25], ["O", "36f", 0.0156, 0.1992, 0.1951], ["O", "36f", 0.0248, 0.1957, 0.9127]], "relaxed_in": "r²SCAN", "starting_structure": "a calculated one from the Materials Cloud three-dimensional crystals database, as copied in the data set Massive Atomic Diversity"}, "ground_state": {"method": "r²SCAN", "program": "dft", "energy_above_hull_meV_per_atom": 0, "magnetic_order": "none"}, "notes_on_the_results": {"notes": ["The Born charges, as means over directions and each element's atoms, are 1.37 for Ag, 5.62 for Zr, 4.38 for P and −2.15 for O. A line's dipole needn't follow from the mean Born charges, since their principal values run from −4.02 to −1.09 for O.", "The lowest vibration at Γ, at 16 cm⁻¹, is too near zero to tell whether the crystal would distort."]}, "run_times": {"this_property": ["r²SCAN DFPT Γ-point phonons, permittivity and Born charges with their ground state (36 atoms, 25 k-points, further k-points of its own for the field's response): 99 s on 16 vCPUs (AMD EPYC)."]}}